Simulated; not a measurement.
{"formula": "Co2FeSi", "space_group": "Fm-3m", "property": "lattice thermal conductivity", "of": {"temperature_K": 300}, "method": {"name": "the phonons' Boltzmann equation with three-phonon, four-phonon and isotope scattering but none by electrons or spins, and wave-like tunnelling between branches, on forces from r²SCAN", "program": "The DFT code, phono3py 4.13 and FourPhonon 1.3, with our own scripts for the force constants", "known_error": "In our test on six metals, against the lattice's part in published calculations that have the electrons' scattering, three came within 15% and three were about 2 to 4 times too high, and four carbides and nitrides that we checked for their high values were 4 to 9 times too high."}, "notes": ["The crystal is taken as perfectly ordered, and any mixing of its elements on one kind of site, as in a solid solution, would usually lower the conductivity, and greatly if their masses differ widely.", "The conductivity is a mean over directions, for the perfect lattice as it is at 0 K, whether or not that survives to this temperature.", "The force constants were fitted to the forces in 72 randomly displaced supercells, without the long-range forces of Born charges, which need a gap.", "The forces are those of its ferromagnetic order at 0 K. Heat that the spins carry is left out, and so is their scattering of phonons.", "In r²SCAN the crystal has no gap, or one of under 0.1 eV. Heat that electrons carry, which is most of a good metal's, is left out, and so is their scattering of phonons. In our test, InAs, InSb and black phosphorus, whose calculated gaps are under 0.1 eV, came within 13% of their measured conductivities. Cu, TiC and θ-TaN came within 15% of the lattice's part in published calculations that have that scattering, but W was 4 times as high. Al was about 2 to 3.5 times as high as published even without it.", "The strongest bonds set the cubic forces' share, which says little of a loosely held atom.", "The carriers' medians are weighted by the heat that each mode carries, and that of the free path needn't be the product of the other two. These medians follow whichever modes still carry the heat, so more scattering can raise them.", "Branches are counted from the lowest at each wavevector.", "The phonons' mesh has 3,375 wavevectors, and a listed mode's share of the heat is that of all its equivalent wavevectors together. The modes nearest Γ also stand for the longer waves that the mesh misses, so their shares, and those of the lowest frequencies, depend on the mesh.", "Tunnelling between branches is in the conductivity, and is left out of the shares of the heat and of the medians. Tunnelling isn't calculated again for any figure in grains, with one isotope or without four-phonon scattering.", "The grains' walls are taken to scatter every phonon.", "The heat capacity and the diffusivity too are the vibrations' alone.", "The supercells' electrons are smeared by 0.2 eV, which weakens any anomaly that comes from the Fermi surface.", "Wavevectors q are in the reciprocal axes of the conventional cell.", "The remaining notes are on the crystal's structure and ground state.", "r²SCAN can give a metal moments that are too large, or that the real one lacks, and can choose the wrong order."], "values": {"conductivity_W_per_m_K": 31, "isotopically_pure_conductivity_W_per_m_K": 32, "conductivity_in_100_nm_grains_W_per_m_K": 22, "lattice_thermal_diffusivity_mm2_per_s": 9.4, "isochoric_heat_capacity_MJ_per_m3_K": 3.32, "heat_carriers": {"median_free_path_nm": 29, "median_speed_km_per_s": 3.2, "median_lifetime_ps": 10, "percent_of_heat_capacity_that_carries_half_the_heat": 6.2}, "frequency_below_which_heat_is_carried_cm-1": {"50%": 157, "90%": 256}, "percent_of_heat_by_frequency_cm-1": {"0 to 50": 7, "50 to 100": 20, "100 to 150": 19, "150 to 200": 22, "200 to 250": 21, "250 to 300": 12, "over 300": 1}, "percent_of_heat_by_branch": {"1": 26, "2": 19, "3": 25, "4": 5, "5": 7, "6": 7, "7 to 12": 11}, "modes_that_carry_the_most_heat": [{"branch": 3, "at": "q = (2/15, 0, 0)", "equivalent_wavevectors": 6, "frequency_cm-1": 53, "speed_km_per_s": 6.5, "lifetime_ps": 71, "percent_of_heat": 2.7}, {"branch": 3, "at": "q = (1/15, 1/15, 1/15)", "equivalent_wavevectors": 8, "frequency_cm-1": 51, "speed_km_per_s": 7.3, "lifetime_ps": 35, "percent_of_heat": 2.4}, {"branch": 3, "at": "q = (1/3, 1/5, 1/15)", "equivalent_wavevectors": 48, "frequency_cm-1": 157, "speed_km_per_s": 5.6, "lifetime_ps": 12, "percent_of_heat": 1.9}, {"branch": 1, "at": "q = (1/15, 1/15, 1/15)", "equivalent_wavevectors": 8, "frequency_cm-1": 26, "speed_km_per_s": 3.7, "lifetime_ps": 90, "percent_of_heat": 1.6}, {"branch": 2, "at": "q = (1/15, 1/15, 1/15)", "equivalent_wavevectors": 8, "frequency_cm-1": 26, "speed_km_per_s": 3.7, "lifetime_ps": 90, "percent_of_heat": 1.6}, {"branch": 3, "at": "q = (1/5, 1/15, 1/15)", "equivalent_wavevectors": 24, "frequency_cm-1": 92, "speed_km_per_s": 6.7, "lifetime_ps": 12, "percent_of_heat": 1.5}, {"branch": 3, "at": "q = (2/15, 2/15, 0)", "equivalent_wavevectors": 12, "frequency_cm-1": 81, "speed_km_per_s": 6.9, "lifetime_ps": 17, "percent_of_heat": 1.2}, {"branch": 1, "at": "q = (1/5, 1/15, 1/15)", "equivalent_wavevectors": 24, "frequency_cm-1": 51, "speed_km_per_s": 4.1, "lifetime_ps": 26, "percent_of_heat": 1.2}], "heat_capacity_weighted_anharmonic_linewidth_percent_of_frequency": 0.39, "cubic_forces_at_classical_thermal_displacements_percent_of_harmonic": 14, "four_phonon_percent_of_heat_carrying_phonons_scattering": 9, "tunnelling_percent_of_conductivity": 1}, "structure": {"cell": {"a": 5.6}, "sites": [["Co", "8c", 0.25, 0.25, 0.25], ["Fe", "4a", 0, 0, 0], ["Si", "4b", 0.5, 0.5, 0.5]], "relaxed_in": "r²SCAN", "starting_structure": "a calculated one from the Materials Project"}, "ground_state": {"method": "r²SCAN", "program": "dft", "energy_above_hull_meV_per_atom": 0, "magnetic_order": "ferromagnetic"}, "notes_on_the_results": {"notes": ["The conductivity would be 14% higher without four-phonon scattering, and 4% lower in the relaxation-time approximation.", "Our own correction for the longest sound waves, which phono3py's mesh samples poorly, gives 5% of the conductivity.", "A separate calculation of its harmonic spectrum, by frozen waves, found no imaginary mode at its own wavevectors."]}, "run_times": {"this_property": ["Drawing of randomly displaced supercells: 1 s on 4 vCPUs (AMD EPYC).", "r²SCAN single point, 76 runs (spin-polarised): from 26 s (16 atoms, 100 k-points) to 4.2 min (32 atoms, 63 k-points) on 16 vCPUs, summing to 2.3 h.", "phono3py and FourPhonon, phonon Boltzmann transport with three-phonon scattering and randomly sampled four-phonon processes, after a fit of force constants to given forces (4 atoms, 3,375 three-phonon q-points): 73 s on 16 vCPUs (Intel Xeon).", "Together these used 37 vCPU-hours."]}}